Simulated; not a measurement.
{"formula": "Hf2Mo3Si4", "space_group": "P2_1/c", "property": "plasma frequency and Fermi velocity", "method": {"name": "r²SCAN", "program": "The DFT code and BoltzTraP2 26.3.1", "known_error": "In our tests on 28 metals, its plasma frequencies missed the measured ones by 13% in the median and were mostly too high, most of all in the magnets Fe and FeSn, at 1.7 and 2.6 times the measured."}, "notes": ["BoltzTraP2 interpolated the bands from 1595 irreducible k-points. The sums over the Fermi surface are at 300 K, without spin–orbit coupling. The plasma frequency is Drude's, unscreened. All electrons are taken to have one mean free path λ, which isn't calculated. Correlations that make electrons heavier are left out."], "caution": "The crystal's structure or ground state is in some doubt; see the notes after the results.", "values": {"plasma_frequency_eV": 2.75, "rms_fermi_velocity_1e5_m_per_s": 2.71, "resistivity_times_mean_free_path_1e-16_ohm_m2": 19.2, "lowest_plasma_frequency_eV": 2.48, "highest_plasma_frequency_eV": 2.89, "resistivity_times_mean_free_path_along_best_axis_1e-16_ohm_m2": 17.2, "resistivity_times_mean_free_path_along_worst_axis_1e-16_ohm_m2": 23.6}, "structure": {"cell": {"a": 6.683, "b": 6.708, "c": 6.54, "beta": 109.23}, "sites": [["Hf", "4e", 0.307, 0.1695, 0.4368], ["Mo", "2a", 0, 0, 0], ["Mo", "4e", 0.2594, 0.6638, 0.2498], ["Si", "4e", 0.0007, 0.6314, 0.869], ["Si", "4e", 0.4158, 0.5413, 0.6386]], "relaxed_in": "r²SCAN", "starting_structure": "a calculated one from the Alexandria database"}, "ground_state": {"method": "r²SCAN", "program": "dft", "energy_above_hull_meV_per_atom": 14, "magnetic_order": "none"}, "notes_on_the_results": {"notes": ["The plasma frequency is 2.89 eV at 10° from c, 2.85 along b and 2.48 at 10° from the normal to the bc plane, with a root mean square of 2.75. On their own k-mesh, these sums have 0.61 states per eV and atom at the Fermi level.", "The resistivity times λ is 17.2 × 10⁻¹⁶ Ω m² along b, 17.9 at 14° from c and 23.6 at 14° from the normal to the bc plane, with a harmonic mean of 19.2.", "The remaining notes are on the crystal's structure and ground state.", "The crystal lies 14 meV per atom above another structure of this formula, one from the Materials Project in space group Pnma."]}, "run_times": {"this_property": ["r²SCAN single point with band energies, 8 runs (18 atoms, 150 k-points): from 28 s (bands at 222 k-points) to 82 s (bands at 797 k-points) on 16 vCPUs, summing to 7.1 min.", "BoltzTraP2, band interpolation and Boltzmann transport, 4 runs (18 atoms, 9 bands): from 2 s (222 irreducible k-points) to 10 s (1,595 irreducible k-points) on 4 vCPUs (AMD EPYC), summing to 18 s.", "Together these used 1.9 vCPU-hours."]}}